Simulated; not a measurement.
{"series": "the O 1s line of O that is bonded to two Al and one Ga at an interface, from that of the amorphous Al₂O₃ there, by the stack", "what_changes": "the stack, and the atom's own place and strain", "about": "These values are gathered from the members' own records, and the series may have further members that aren't given here. A pair of members is compared in the methods that have both. The methods disagree on it if two put it in opposite orders, each by more than any stated margin, and it's otherwise too close to tell if one is within that margin. Signs are counted likewise. A percentage is null where the mean size is within the margin. Agreement between methods doesn't show that they're right.", "quantities": [{"quantity": "its shift, in eV", "methods_and_checks": [{"for": ["O101 in a stack of amorphous Al₂O₃ on amorphous In₃GaZn₂O₈, 1.3 Å into the amorphous Al₂O₃ from interface 1"], "about": "XPS binding energies by ΔSCF in VASP 6.6.1, with plane waves to 420 eV and PAW potentials, in the screened hybrid HSE06, the meta-GGA r²SCAN and the GGA PBEsol, each self-consistent. A binding energy is the total energy with one core electron taken from one atom, less the ground state's, with the atoms held. The valence electrons relax about the hole. The hole is spherical and has no spin, and the other core electrons are frozen, so there are no multiplets, spin–orbit splittings, satellites or widths. The structures were relaxed beforehand in our DFT code's HSE06. The runs have the one k-point (¼, ¼, ¼). The electron leaves the cell, and the hole's periodic images are removed by this study's own solution of Komsa and Pasquarello's model, with the layers' calculated optical permittivities. That leaves a lone hole at its nearest interface, with the thick layer on each side going on for ever, and with any layer of under 8.5 Å between them as it is. No layer has free carriers. Each binding energy is calculated as a difference from the same line in a gas, and put on an absolute scale by the measured O 1s at 539.9 eV in H₂O (as given in Huang, J. Chem. Theory Comput., 20, 7990, 2024). A shift uses no measured value. The valence edge of amorphous In₃GaZn₂O₈ is its bulk's, at the layer's middle in the clean stack, in each functional's own bands, and a crystal's includes spin–orbit coupling. Its distance from this cell's last filled level is our DFT code's, with r²SCAN's for PBEsol. A measurement from the Fermi level is higher by that level's height over the edge. Against measurements, this study's HSE06 values (r²SCAN's at metals) were off on average by 0.32 eV (28.4%) in 55 shifts of atoms at interfaces or defects (with the right sign in 50 of the 51 of 0.3 eV or more), 0.33 eV (12.1%) in 16 shifts between layers (with the right sign in 16 of the 16 of 0.3 eV or more) and 0.42 eV (42% of a typical shift of 1 eV) in 38 lines counted from another element's or from a metal's Fermi level. Our marks are 25% with nine right signs in ten for each of the first two groups, and 0.5 eV for the third. By those, the first misses. Without GeO₂'s values, whose miss led us to change Ge's PAW file, the first group was 0.29 eV (26.6%) off, and the first misses. 49 more measured values have no calculated one. A measured peak's assignment to a bonding is itself often inferred, and some were measured on another shell, as Ga's and Ge's 3d. Of the shifts in the first two groups, O's 12 were 0.50 eV (32.1%) off. As a test of the frozen core, HSE06's shifts between gas molecules were set against all-electron ΔSCF in PySCF: O 1s was, on average over 15 shifts, 0.02 eV (1%) off. Each value is one atom's, in one small model, and atoms of one bonding differ by a few tenths of an eV in a glass. The core is frozen but for the hole."}, {"for": ["O109 in a stack of Al₂O₃ on In₀.₅Ga₀.₅As(110), 1.0 Å into the amorphous Al₂O₃ from interface 1", "O121 in a stack of Al₂O₃ on In₀.₅Ga₀.₅As(110), 0.6 Å into the amorphous Al₂O₃ from interface 2", "O124 in a stack of Al₂O₃ on cation-terminated In₀.₅Ga₀.₅As(001), 0.6 Å into the amorphous Al₂O₃ from interface 2"], "about": "XPS binding energies by ΔSCF in VASP 6.6.1, with plane waves to 420 eV and PAW potentials, in the screened hybrid HSE06, the meta-GGA r²SCAN and the GGA PBEsol, each self-consistent. A binding energy is the total energy with one core electron taken from one atom, less the ground state's, with the atoms held. The valence electrons relax about the hole. The hole is spherical and has no spin, and the other core electrons are frozen, so there are no multiplets, spin–orbit splittings, satellites or widths. The structures were relaxed beforehand in our DFT code's HSE06. The runs have the one k-point (¼, ¼, ¼). The electron leaves the cell, and the hole's periodic images are removed by this study's own solution of Komsa and Pasquarello's model, with the layers' calculated optical permittivities. That leaves a lone hole at its nearest interface, with the thick layer on each side going on for ever, and with any layer of under 8.5 Å between them as it is. No layer has free carriers. Each binding energy is calculated as a difference from the same line in a gas, and put on an absolute scale by the measured O 1s at 539.9 eV in H₂O (as given in Huang, J. Chem. Theory Comput., 20, 7990, 2024). A shift uses no measured value. The valence edge of In₀.₅Ga₀.₅As is its bulk's, at the layer's middle in the clean stack, in each functional's own bands, and a crystal's includes spin–orbit coupling. Its distance from this cell's last filled level is our DFT code's, with r²SCAN's for PBEsol. A measurement from the Fermi level is higher by that level's height over the edge. Against measurements, this study's HSE06 values (r²SCAN's at metals) were off on average by 0.32 eV (28.4%) in 55 shifts of atoms at interfaces or defects (with the right sign in 50 of the 51 of 0.3 eV or more), 0.33 eV (12.1%) in 16 shifts between layers (with the right sign in 16 of the 16 of 0.3 eV or more) and 0.42 eV (42% of a typical shift of 1 eV) in 38 lines counted from another element's or from a metal's Fermi level. Our marks are 25% with nine right signs in ten for each of the first two groups, and 0.5 eV for the third. By those, the first misses. Without GeO₂'s values, whose miss led us to change Ge's PAW file, the first group was 0.29 eV (26.6%) off, and the first misses. 49 more measured values have no calculated one. A measured peak's assignment to a bonding is itself often inferred, and some were measured on another shell, as Ga's and Ge's 3d. Of the shifts in the first two groups, O's 12 were 0.50 eV (32.1%) off. As a test of the frozen core, HSE06's shifts between gas molecules were set against all-electron ΔSCF in PySCF: O 1s was, on average over 15 shifts, 0.02 eV (1%) off. Each value is one atom's, in one small model, and atoms of one bonding differ by a few tenths of an eV in a glass. The core is frozen but for the hole."}, {"for": ["O111 in a stack of Al₂O₃ on Ga-terminated GaAs(001), 1.1 Å into the amorphous Al₂O₃ from interface 1"], "about": "XPS binding energies by ΔSCF in VASP 6.6.1, with plane waves to 420 eV and PAW potentials, in the screened hybrid HSE06, the meta-GGA r²SCAN and the GGA PBEsol, each self-consistent. A binding energy is the total energy with one core electron taken from one atom, less the ground state's, with the atoms held. The valence electrons relax about the hole. The hole is spherical and has no spin, and the other core electrons are frozen, so there are no multiplets, spin–orbit splittings, satellites or widths. The structures were relaxed beforehand in our DFT code's HSE06. The runs have the one k-point (¼, ¼, ¼). The electron leaves the cell, and the hole's periodic images are removed by this study's own solution of Komsa and Pasquarello's model, with the layers' calculated optical permittivities. That leaves a lone hole at its nearest interface, with the thick layer on each side going on for ever, and with any layer of under 8.5 Å between them as it is. No layer has free carriers. Each binding energy is calculated as a difference from the same line in a gas, and put on an absolute scale by the measured O 1s at 539.9 eV in H₂O (as given in Huang, J. Chem. Theory Comput., 20, 7990, 2024). A shift uses no measured value. The valence edge of GaAs is its bulk's, at the layer's middle in the clean stack, in each functional's own bands, and a crystal's includes spin–orbit coupling. Its distance from this cell's last filled level is our DFT code's, with r²SCAN's for PBEsol. A measurement from the Fermi level is higher by that level's height over the edge. Against measurements, this study's HSE06 values (r²SCAN's at metals) were off on average by 0.32 eV (28.4%) in 55 shifts of atoms at interfaces or defects (with the right sign in 50 of the 51 of 0.3 eV or more), 0.33 eV (12.1%) in 16 shifts between layers (with the right sign in 16 of the 16 of 0.3 eV or more) and 0.42 eV (42% of a typical shift of 1 eV) in 38 lines counted from another element's or from a metal's Fermi level. Our marks are 25% with nine right signs in ten for each of the first two groups, and 0.5 eV for the third. By those, the first misses. Without GeO₂'s values, whose miss led us to change Ge's PAW file, the first group was 0.29 eV (26.6%) off, and the first misses. 49 more measured values have no calculated one. A measured peak's assignment to a bonding is itself often inferred, and some were measured on another shell, as Ga's and Ge's 3d. Of the shifts in the first two groups, O's 12 were 0.50 eV (32.1%) off. As a test of the frozen core, HSE06's shifts between gas molecules were set against all-electron ΔSCF in PySCF: O 1s was, on average over 15 shifts, 0.02 eV (1%) off. Each value is one atom's, in one small model, and atoms of one bonding differ by a few tenths of an eV in a glass. The core is frozen but for the hole."}, {"for": ["O154 in a stack of Al₂O₃ on Al₀.₂₅Ga₀.₇₅N(0001), 1.1 Å into the amorphous Al₂O₃ from interface 1"], "about": "XPS binding energies by ΔSCF in VASP 6.6.1, with plane waves to 420 eV and PAW potentials, in the screened hybrid HSE06, the meta-GGA r²SCAN and the GGA PBEsol, each self-consistent. A binding energy is the total energy with one core electron taken from one atom, less the ground state's, with the atoms held. The valence electrons relax about the hole. The hole is spherical and has no spin, and the other core electrons are frozen, so there are no multiplets, spin–orbit splittings, satellites or widths. The structures were relaxed beforehand in our DFT code's HSE06. The runs have the one k-point (¼, ¼, ¼). The electron leaves the cell, and the hole's periodic images are removed by this study's own solution of Komsa and Pasquarello's model, with the layers' calculated optical permittivities. That leaves a lone hole at its nearest interface, with the thick layer on each side going on for ever, and with any layer of under 8.5 Å between them as it is. No layer has free carriers. Each binding energy is calculated as a difference from the same line in a gas, and put on an absolute scale by the measured O 1s at 539.9 eV in H₂O (as given in Huang, J. Chem. Theory Comput., 20, 7990, 2024). A shift uses no measured value. The valence edge of Al₀.₂₅Ga₀.₇₅N is its bulk's, at the layer's middle in the clean stack, in each functional's own bands, and a crystal's includes spin–orbit coupling. Its distance from this cell's last filled level is our DFT code's, with r²SCAN's for PBEsol. A measurement from the Fermi level is higher by that level's height over the edge. Against measurements, this study's HSE06 values (r²SCAN's at metals) were off on average by 0.32 eV (28.4%) in 55 shifts of atoms at interfaces or defects (with the right sign in 50 of the 51 of 0.3 eV or more), 0.33 eV (12.1%) in 16 shifts between layers (with the right sign in 16 of the 16 of 0.3 eV or more) and 0.42 eV (42% of a typical shift of 1 eV) in 38 lines counted from another element's or from a metal's Fermi level. Our marks are 25% with nine right signs in ten for each of the first two groups, and 0.5 eV for the third. By those, the first misses. Without GeO₂'s values, whose miss led us to change Ge's PAW file, the first group was 0.29 eV (26.6%) off, and the first misses. 49 more measured values have no calculated one. A measured peak's assignment to a bonding is itself often inferred, and some were measured on another shell, as Ga's and Ge's 3d. Of the shifts in the first two groups, O's 12 were 0.50 eV (32.1%) off. As a test of the frozen core, HSE06's shifts between gas molecules were set against all-electron ΔSCF in PySCF: O 1s was, on average over 15 shifts, 0.02 eV (1%) off. Each value is one atom's, in one small model, and atoms of one bonding differ by a few tenths of an eV in a glass. The core is frozen but for the hole."}, {"for": ["O158 in a stack of Al₂O₃ on GaN(0001), 1.0 Å into the amorphous Al₂O₃ from interface 1"], "about": "XPS binding energies by ΔSCF in VASP 6.6.1, with plane waves to 420 eV and PAW potentials, in the screened hybrid HSE06, the meta-GGA r²SCAN and the GGA PBEsol, each self-consistent. A binding energy is the total energy with one core electron taken from one atom, less the ground state's, with the atoms held. The valence electrons relax about the hole. The hole is spherical and has no spin, and the other core electrons are frozen, so there are no multiplets, spin–orbit splittings, satellites or widths. The structures were relaxed beforehand in our DFT code's HSE06. The runs have the one k-point (¼, ¼, ¼). The electron leaves the cell, and the hole's periodic images are removed by this study's own solution of Komsa and Pasquarello's model, with the layers' calculated optical permittivities. That leaves a lone hole at its nearest interface, with the thick layer on each side going on for ever, and with any layer of under 8.5 Å between them as it is. No layer has free carriers. Each binding energy is calculated as a difference from the same line in a gas, and put on an absolute scale by the measured O 1s at 539.9 eV in H₂O (as given in Huang, J. Chem. Theory Comput., 20, 7990, 2024). A shift uses no measured value. The valence edge of GaN is its bulk's, at the layer's middle in the clean stack, in each functional's own bands, and a crystal's includes spin–orbit coupling. Its distance from this cell's last filled level is our DFT code's, with r²SCAN's for PBEsol. A measurement from the Fermi level is higher by that level's height over the edge. Against measurements, this study's HSE06 values (r²SCAN's at metals) were off on average by 0.32 eV (28.4%) in 55 shifts of atoms at interfaces or defects (with the right sign in 50 of the 51 of 0.3 eV or more), 0.33 eV (12.1%) in 16 shifts between layers (with the right sign in 16 of the 16 of 0.3 eV or more) and 0.42 eV (42% of a typical shift of 1 eV) in 38 lines counted from another element's or from a metal's Fermi level. Our marks are 25% with nine right signs in ten for each of the first two groups, and 0.5 eV for the third. By those, the first misses. Without GeO₂'s values, whose miss led us to change Ge's PAW file, the first group was 0.29 eV (26.6%) off, and the first misses. 49 more measured values have no calculated one. A measured peak's assignment to a bonding is itself often inferred, and some were measured on another shell, as Ga's and Ge's 3d. Of the shifts in the first two groups, O's 12 were 0.50 eV (32.1%) off. As a test of the frozen core, HSE06's shifts between gas molecules were set against all-electron ΔSCF in PySCF: O 1s was, on average over 15 shifts, 0.02 eV (1%) off. Each value is one atom's, in one small model, and atoms of one bonding differ by a few tenths of an eV in a glass. The core is frozen but for the hole."}, {"for": ["O208 in a stack of Al₂O₃ on Ga-terminated GaSb(001), 0.3 Å into the amorphous Al₂O₃ from interface 1"], "about": "XPS binding energies by ΔSCF in VASP 6.6.1, with plane waves to 420 eV and PAW potentials, in the screened hybrid HSE06, the meta-GGA r²SCAN and the GGA PBEsol, each self-consistent. A binding energy is the total energy with one core electron taken from one atom, less the ground state's, with the atoms held. The valence electrons relax about the hole. The hole is spherical and has no spin, and the other core electrons are frozen, so there are no multiplets, spin–orbit splittings, satellites or widths. The structures were relaxed beforehand in our DFT code's HSE06. The runs have the one k-point (¼, ¼, ¼). The electron leaves the cell, and the hole's periodic images are removed by this study's own solution of Komsa and Pasquarello's model, with the layers' calculated optical permittivities. That leaves a lone hole at its nearest interface, with the thick layer on each side going on for ever, and with any layer of under 8.5 Å between them as it is. No layer has free carriers. Each binding energy is calculated as a difference from the same line in a gas, and put on an absolute scale by the measured O 1s at 539.9 eV in H₂O (as given in Huang, J. Chem. Theory Comput., 20, 7990, 2024). A shift uses no measured value. The valence edge of GaSb is its bulk's, at the layer's middle in the clean stack, in each functional's own bands, and a crystal's includes spin–orbit coupling. Its distance from this cell's last filled level is our DFT code's, with r²SCAN's for PBEsol. A measurement from the Fermi level is higher by that level's height over the edge. Against measurements, this study's HSE06 values (r²SCAN's at metals) were off on average by 0.32 eV (28.4%) in 55 shifts of atoms at interfaces or defects (with the right sign in 50 of the 51 of 0.3 eV or more), 0.33 eV (12.1%) in 16 shifts between layers (with the right sign in 16 of the 16 of 0.3 eV or more) and 0.42 eV (42% of a typical shift of 1 eV) in 38 lines counted from another element's or from a metal's Fermi level. Our marks are 25% with nine right signs in ten for each of the first two groups, and 0.5 eV for the third. By those, the first misses. Without GeO₂'s values, whose miss led us to change Ge's PAW file, the first group was 0.29 eV (26.6%) off, and the first misses. 49 more measured values have no calculated one. A measured peak's assignment to a bonding is itself often inferred, and some were measured on another shell, as Ga's and Ge's 3d. Of the shifts in the first two groups, O's 12 were 0.50 eV (32.1%) off. As a test of the frozen core, HSE06's shifts between gas molecules were set against all-electron ΔSCF in PySCF: O 1s was, on average over 15 shifts, 0.02 eV (1%) off. Each value is one atom's, in one small model, and atoms of one bonding differ by a few tenths of an eV in a glass. The core is frozen but for the hole."}, {"for": ["O259 in a stack of amorphous Al₂O₃ on amorphous InGaZnO₄, 0.9 Å into the amorphous Al₂O₃ from interface 1"], "about": "XPS binding energies by ΔSCF in VASP 6.6.1, with plane waves to 420 eV and PAW potentials, in the screened hybrid HSE06, the meta-GGA r²SCAN and the GGA PBEsol, each self-consistent. A binding energy is the total energy with one core electron taken from one atom, less the ground state's, with the atoms held. The valence electrons relax about the hole. The hole is spherical and has no spin, and the other core electrons are frozen, so there are no multiplets, spin–orbit splittings, satellites or widths. The structures were relaxed beforehand in our DFT code's HSE06. The runs have the one k-point (¼, ¼, ¼). The electron leaves the cell, and the hole's periodic images are removed by this study's own solution of Komsa and Pasquarello's model, with the layers' calculated optical permittivities. That leaves a lone hole at its nearest interface, with the thick layer on each side going on for ever, and with any layer of under 8.5 Å between them as it is. No layer has free carriers. Each binding energy is calculated as a difference from the same line in a gas, and put on an absolute scale by the measured O 1s at 539.9 eV in H₂O (as given in Huang, J. Chem. Theory Comput., 20, 7990, 2024). A shift uses no measured value. The valence edge of amorphous InGaZnO₄ is its bulk's, at the layer's middle in the clean stack, in each functional's own bands, and a crystal's includes spin–orbit coupling. Its distance from this cell's last filled level is our DFT code's, with r²SCAN's for PBEsol. A measurement from the Fermi level is higher by that level's height over the edge. Against measurements, this study's HSE06 values (r²SCAN's at metals) were off on average by 0.32 eV (28.4%) in 55 shifts of atoms at interfaces or defects (with the right sign in 50 of the 51 of 0.3 eV or more), 0.33 eV (12.1%) in 16 shifts between layers (with the right sign in 16 of the 16 of 0.3 eV or more) and 0.42 eV (42% of a typical shift of 1 eV) in 38 lines counted from another element's or from a metal's Fermi level. Our marks are 25% with nine right signs in ten for each of the first two groups, and 0.5 eV for the third. By those, the first misses. Without GeO₂'s values, whose miss led us to change Ge's PAW file, the first group was 0.29 eV (26.6%) off, and the first misses. 49 more measured values have no calculated one. A measured peak's assignment to a bonding is itself often inferred, and some were measured on another shell, as Ga's and Ge's 3d. Of the shifts in the first two groups, O's 12 were 0.50 eV (32.1%) off. As a test of the frozen core, HSE06's shifts between gas molecules were set against all-electron ΔSCF in PySCF: O 1s was, on average over 15 shifts, 0.02 eV (1%) off. Each value is one atom's, in one small model, and atoms of one bonding differ by a few tenths of an eV in a glass. The core is frozen but for the hole."}, {"for": ["O68 in a stack of amorphous Al₂O₃ on amorphous InGaZn₄O₇, 0.4 Å into the amorphous Al₂O₃ from interface 2"], "about": "XPS binding energies by ΔSCF in VASP 6.6.1, with plane waves to 420 eV and PAW potentials, in the screened hybrid HSE06, the meta-GGA r²SCAN and the GGA PBEsol, each self-consistent. A binding energy is the total energy with one core electron taken from one atom, less the ground state's, with the atoms held. The valence electrons relax about the hole. The hole is spherical and has no spin, and the other core electrons are frozen, so there are no multiplets, spin–orbit splittings, satellites or widths. The structures were relaxed beforehand in our DFT code's HSE06. The runs have the one k-point (¼, ¼, ¼). The electron leaves the cell, and the hole's periodic images are removed by this study's own solution of Komsa and Pasquarello's model, with the layers' calculated optical permittivities. That leaves a lone hole at its nearest interface, with the thick layer on each side going on for ever, and with any layer of under 8.5 Å between them as it is. No layer has free carriers. Each binding energy is calculated as a difference from the same line in a gas, and put on an absolute scale by the measured O 1s at 539.9 eV in H₂O (as given in Huang, J. Chem. Theory Comput., 20, 7990, 2024). A shift uses no measured value. The valence edge of amorphous InGaZn₄O₇ is its bulk's, at the layer's middle in the clean stack, in each functional's own bands, and a crystal's includes spin–orbit coupling. Its distance from this cell's last filled level is our DFT code's, with r²SCAN's for PBEsol. A measurement from the Fermi level is higher by that level's height over the edge. Against measurements, this study's HSE06 values (r²SCAN's at metals) were off on average by 0.32 eV (28.4%) in 55 shifts of atoms at interfaces or defects (with the right sign in 50 of the 51 of 0.3 eV or more), 0.33 eV (12.1%) in 16 shifts between layers (with the right sign in 16 of the 16 of 0.3 eV or more) and 0.42 eV (42% of a typical shift of 1 eV) in 38 lines counted from another element's or from a metal's Fermi level. Our marks are 25% with nine right signs in ten for each of the first two groups, and 0.5 eV for the third. By those, the first misses. Without GeO₂'s values, whose miss led us to change Ge's PAW file, the first group was 0.29 eV (26.6%) off, and the first misses. 49 more measured values have no calculated one. A measured peak's assignment to a bonding is itself often inferred, and some were measured on another shell, as Ga's and Ge's 3d. Of the shifts in the first two groups, O's 12 were 0.50 eV (32.1%) off. As a test of the frozen core, HSE06's shifts between gas molecules were set against all-electron ΔSCF in PySCF: O 1s was, on average over 15 shifts, 0.02 eV (1%) off. Each value is one atom's, in one small model, and atoms of one bonding differ by a few tenths of an eV in a glass. The core is frozen but for the hole."}, {"for": ["O97 in a stack of amorphous Al₂O₃ on amorphous InGa₃Zn₂O₈, 1.4 Å into the amorphous Al₂O₃ from interface 2"], "about": "XPS binding energies by ΔSCF in VASP 6.6.1, with plane waves to 420 eV and PAW potentials, in the screened hybrid HSE06, the meta-GGA r²SCAN and the GGA PBEsol, each self-consistent. A binding energy is the total energy with one core electron taken from one atom, less the ground state's, with the atoms held. The valence electrons relax about the hole. The hole is spherical and has no spin, and the other core electrons are frozen, so there are no multiplets, spin–orbit splittings, satellites or widths. The structures were relaxed beforehand in our DFT code's HSE06. The runs have the one k-point (¼, ¼, ¼). The electron leaves the cell, and the hole's periodic images are removed by this study's own solution of Komsa and Pasquarello's model, with the layers' calculated optical permittivities. That leaves a lone hole at its nearest interface, with the thick layer on each side going on for ever, and with any layer of under 8.5 Å between them as it is. No layer has free carriers. Each binding energy is calculated as a difference from the same line in a gas, and put on an absolute scale by the measured O 1s at 539.9 eV in H₂O (as given in Huang, J. Chem. Theory Comput., 20, 7990, 2024). A shift uses no measured value. The valence edge of amorphous InGa₃Zn₂O₈ is its bulk's, at the layer's middle in the clean stack, in each functional's own bands, and a crystal's includes spin–orbit coupling. Its distance from this cell's last filled level is our DFT code's, with r²SCAN's for PBEsol. A measurement from the Fermi level is higher by that level's height over the edge. Against measurements, this study's HSE06 values (r²SCAN's at metals) were off on average by 0.32 eV (28.4%) in 55 shifts of atoms at interfaces or defects (with the right sign in 50 of the 51 of 0.3 eV or more), 0.33 eV (12.1%) in 16 shifts between layers (with the right sign in 16 of the 16 of 0.3 eV or more) and 0.42 eV (42% of a typical shift of 1 eV) in 38 lines counted from another element's or from a metal's Fermi level. Our marks are 25% with nine right signs in ten for each of the first two groups, and 0.5 eV for the third. By those, the first misses. Without GeO₂'s values, whose miss led us to change Ge's PAW file, the first group was 0.29 eV (26.6%) off, and the first misses. 49 more measured values have no calculated one. A measured peak's assignment to a bonding is itself often inferred, and some were measured on another shell, as Ga's and Ge's 3d. Of the shifts in the first two groups, O's 12 were 0.50 eV (32.1%) off. As a test of the frozen core, HSE06's shifts between gas molecules were set against all-electron ΔSCF in PySCF: O 1s was, on average over 15 shifts, 0.02 eV (1%) off. Each value is one atom's, in one small model, and atoms of one bonding differ by a few tenths of an eV in a glass. The core is frozen but for the hole."}], "members": [{"member": "O101 in a stack of amorphous Al₂O₃ on amorphous In₃GaZn₂O₈, 1.3 Å into the amorphous Al₂O₃ from interface 1", "HSE06": 0.41, "r²SCAN": 0.38, "PBEsol": 0.33}, {"member": "O109 in a stack of Al₂O₃ on In₀.₅Ga₀.₅As(110), 1.0 Å into the amorphous Al₂O₃ from interface 1", "note": "Its faces' As was allowed to bond to the film's metal but not to O, which sets a large dipole. Six As and two Ga atoms there are threefold. In HSE06 the film's bands, and probably its defects' levels with them, lie 1.5 eV lower against the channel than on a cation-terminated (001) face, and the barrier for electrons is 1.2 eV in place of 2.8. Measured barriers are nearer the latter.", "HSE06": -1.4, "r²SCAN": -1.39, "PBEsol": -1.32}, {"member": "O111 in a stack of Al₂O₃ on Ga-terminated GaAs(001), 1.1 Å into the amorphous Al₂O₃ from interface 1", "HSE06": -1.08, "r²SCAN": -1.1, "PBEsol": -1.05}, {"member": "O121 in a stack of Al₂O₃ on In₀.₅Ga₀.₅As(110), 0.6 Å into the amorphous Al₂O₃ from interface 2", "note": "Its faces' As was allowed to bond to the film's metal but not to O, which sets a large dipole. Six As and two Ga atoms there are threefold. In HSE06 the film's bands, and probably its defects' levels with them, lie 1.5 eV lower against the channel than on a cation-terminated (001) face, and the barrier for electrons is 1.2 eV in place of 2.8. Measured barriers are nearer the latter.", "HSE06": -0.79, "r²SCAN": -0.79, "PBEsol": -0.77}, {"member": "O124 in a stack of Al₂O₃ on cation-terminated In₀.₅Ga₀.₅As(001), 0.6 Å into the amorphous Al₂O₃ from interface 2", "note": "The disorder of so small a cell leaves a built-in field of about 0.5 V/nm in the film, in HSE06, which shifts its levels with depth.", "HSE06": 0.11, "r²SCAN": 0.07, "PBEsol": 0.06}, {"member": "O154 in a stack of Al₂O₃ on Al₀.₂₅Ga₀.₇₅N(0001), 1.1 Å into the amorphous Al₂O₃ from interface 1", "note": "The disorder of so small a cell leaves a built-in field of about 0.6 V/nm in the film, in HSE06, which shifts its levels with depth. The Al₂O₃ has partly ordered, following the crystal, with its O in five planes, so it is no true glass, though its band edges are taken as the glass's.", "HSE06": 0.04, "r²SCAN": 0.01, "PBEsol": -0.01}, {"member": "O158 in a stack of Al₂O₃ on GaN(0001), 1.0 Å into the amorphous Al₂O₃ from interface 1", "note": "The disorder of so small a cell leaves a built-in field of about 0.9 V/nm in the film, in HSE06, which shifts its levels with depth. The Al₂O₃ has partly ordered, following the crystal, with its O in five planes, so it is no true glass, though its band edges are taken as the glass's.", "HSE06": -0.49, "r²SCAN": -0.52, "PBEsol": -0.51}, {"member": "O208 in a stack of Al₂O₃ on Ga-terminated GaSb(001), 0.3 Å into the amorphous Al₂O₃ from interface 1", "HSE06": -0.86, "r²SCAN": -0.88}, {"member": "O259 in a stack of amorphous Al₂O₃ on amorphous InGaZnO₄, 0.9 Å into the amorphous Al₂O₃ from interface 1", "HSE06": -0.55, "r²SCAN": -0.57, "PBEsol": -0.57}, {"member": "O68 in a stack of amorphous Al₂O₃ on amorphous InGaZn₄O₇, 0.4 Å into the amorphous Al₂O₃ from interface 2", "HSE06": 0.75, "r²SCAN": 0.68, "PBEsol": 0.63}, {"member": "O97 in a stack of amorphous Al₂O₃ on amorphous InGa₃Zn₂O₈, 1.4 Å into the amorphous Al₂O₃ from interface 2", "HSE06": 0.45, "r²SCAN": 0.4, "PBEsol": 0.39}], "agreement": {"margin": 0.1, "all methods": {"on_each_member's_sign": {"agree": 9, "disagree": 0, "too_close_to_tell": 2}, "on_each_pair's_order": {"agree": 51, "disagree": 0, "too_close_to_tell": 4}}, "r²SCAN against HSE06": {"on_each_member's_sign": {"agree": 9, "disagree": 0, "too_close_to_tell": 2}, "on_each_pair's_order": {"agree": 51, "disagree": 0, "too_close_to_tell": 4}, "mean_difference": -0.0273, "mean_absolute_difference_as_percent_of_the_mean_size": 4.6, "mean_absolute_difference_in_changes_between_members_as_percent_of_their_mean_size": 3.0}, "PBEsol against HSE06": {"on_each_member's_sign": {"agree": 8, "disagree": 0, "too_close_to_tell": 2}, "on_each_pair's_order": {"agree": 42, "disagree": 0, "too_close_to_tell": 3}, "mean_difference": -0.027, "mean_absolute_difference_as_percent_of_the_mean_size": 8.7, "mean_absolute_difference_in_changes_between_members_as_percent_of_their_mean_size": 8.0}}}]}